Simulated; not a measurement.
{"formula": "CaAl2SiN4", "space_group": "Pmn2_1", "property": "orbital make-up of the electronic states", "method": {"name": "r²SCAN, with Löwdin's projections of the states", "program": "our DFT code", "known_error": "In our tests on 61 crystals, our DFT code and VASP agreed within 0.05 eV on a centre and 1 point on a share nine times in ten, but another choice of orbitals often changes a share by 10 to 60% of itself, and typically moves a centre by 0.1 eV, or by 0.3 for an early metal's d and 0.7 for a metal's p."}, "notes": ["Our DFT code projects the states on free atoms' orbitals, made orthogonal by Löwdin's method, and our own script averages over energy, so counts and shares are approximate.", "A shell's centre is the mean energy of the middle 80% of its filled states, over all its element's atoms, and its marks are the means around their 10% and 90% points. Its count includes its share of the bonds, so a formally empty shell has one too.", "What a shell has below the lowest energy that is counted, as in the 2s bands of N, O and F, is left out, so its count can be short.", "Energies are from the valence-band top, and states are counted down to −12 eV. A shell may have gaps between its marks, so its centre is a mean and needn't be a level. Weight in a distant band can pull a mark far out, and the centre too.", "The shares of the highest filled and the lowest empty state are means over any states that are degenerate with them. Those within 0.3 eV can differ, since a flatter band nearby can outweigh that state.", "The empty d shell of Ca is projected on for the shares, and not for the counts.", "The d shell of Ca is wide enough to take in part of the neighbours' states, so its weight in the filled states can be too high.", "The remaining notes are on the crystal's structure and ground state.", "The gap in r²SCAN is typically 20 to 30% too narrow, by our tests."], "caution": "Some of these results are doubtful; see the notes after them.", "structure": {"cell": {"a": 6.695, "b": 5.359, "c": 5.097}, "sites": [["Ca", "2a", 0, 0.17, 0], ["Al", "4b", 0.2487, 0.3364, 0.4801], ["Si", "2a", 0, 0.8059, 0.4777], ["N", "2a", 0, 0.1369, 0.5259], ["N", "2a", 0, 0.7546, 0.1369], ["N", "4b", 0.2034, 0.656, 0.6167]], "relaxed_in": "r²SCAN", "starting_structure": "a calculated one from the Alexandria database"}, "values": {"filled_shells": {"Al 3p": {"electrons_per_atom": 0.9, "centre_eV": -3.3, "lower_mark_eV": -5.8, "upper_mark_eV": -1.5}, "Si 3p": {"electrons_per_atom": 1.1, "centre_eV": -4.06, "lower_mark_eV": -5.6, "upper_mark_eV": -2.1}, "N 2p": {"electrons_per_atom": 4.6, "centre_eV": -2.53, "lower_mark_eV": -5.6, "upper_mark_eV": -0.5}}, "shares_within_0.3_eV_of_the_valence_band_top_percent": {"N 2p": 88, "Ca 3d": 6, "Al 3p": 1, "the rest": 4}, "shares_within_0.3_eV_of_the_conduction_band_bottom_percent": {"Al 3p": 10, "Ca 3d": 8, "N 2p": 8, "Si 3p": 1, "the rest": 72}, "shares_of_the_highest_filled_state_percent": {"N 2p": 91, "Ca 3d": 5, "the rest": 4}, "shares_of_the_lowest_empty_state_percent": {"Al 3p": 8, "N 2p": 4, "Ca 3d": 3, "Si 3p": 1, "the rest": 84}}, "ground_state": {"method": "r²SCAN", "program": "our DFT code", "energy_above_hull_meV_per_atom": 91, "magnetic_order": "none"}, "notes_on_the_results": {"notes": ["The rest of the states lies in shells that aren't named, such as most elements' outer s, or in no orbital, as between the atoms. At the conduction-band bottom it is so large that the named shells are a poor description. Most metals' empty p shells aren't projected on, so their neighbours' counts and shares take in part of that weight."]}, "run_times": {"this_property": ["Our DFT code, r²SCAN single point with density of states, 2 runs (16 atoms, 100 k-points, 1,089-point k-mesh for the density of states): 23 to 24 s each on 16 vCPUs (AMD EPYC).", "Of these, the runs added for the analysis of the shells (methods run: r²SCAN) used 6.1 vCPU-minutes.", "Of these, the runs added for the analysis of the band edges (methods run: r²SCAN) used 6.4 vCPU-minutes.", "A calculation may also rest on runs that weren't added for it."]}}